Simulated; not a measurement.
{"formula": "K2CeNpN4", "space_group": "P2/m", "property": "altermagnetism and spin splitting", "method": {"name": "r²SCAN", "program": "dft", "known_error": "Its classing of a given order agreed with a second analysis for all 137 antiferromagnets in our tests, so it is as sure as the calculated order and structure."}, "notes": ["The values leave out spin–orbit coupling.", "The remaining notes are on the crystal's structure and ground state.", "A partly filled 5f shell has several states in r²SCAN, and a calculation can end in one that is up to 0.1 eV per atom above the lowest, with another gap and another ranking of the magnetic orders.", "The moments on neptunium are the spins alone, without the orbital moment, which opposes the spin and is usually as large or larger. The real moments on neptunium, and their order, may be quite different, or they may vanish.", "r²SCAN puts the filled 5f levels of neptunium too high and the empty ones too low, so the real gap may be much wider than r²SCAN's.", "With spin–orbit coupling a gap in r²SCAN is usually too narrow, so it needn't be nearer the real one than the gap without.", "r²SCAN can choose the wrong magnetic order, or give one to a crystal that really has none."], "values": {"is_altermagnet": false, "largest_spin_moment_within_a_sphere_μB": 1.09}, "structure": {"cell": {"a": 6.075, "b": 3.593, "c": 6.635, "beta": 107.26}, "sites": [["K", "1a", 0, 0, 0], ["K", "1e", 0.5, 0.5, 0], ["Ce", "1f", 0, 0.5, 0.5], ["Np", "1g", 0.5, 0, 0.5], ["N", "2m", 0.2562, 0, 0.6605], ["N", "2n", 0.2907, 0.5, 0.3359]], "relaxed_in": "r²SCAN", "starting_structure": "a calculated one from the Alexandria database"}, "ground_state": {"method": "r²SCAN", "program": "dft", "energy_above_hull_meV_per_atom": 0, "magnetic_order": "antiferromagnetic"}, "notes_on_the_results": {"notes": ["In the calculated order, spins are opposed in all of the Np–Np pairs at 3.59 Å. The real crystal's pattern can be another.", "It isn't an altermagnet, since a translation takes one spin's atoms to the other's, which makes the two spins' bands the same at every k-point. None of the orders that were searched is one."]}}